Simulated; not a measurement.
{"formula": "K4MgNp3O12", "space_group": "Im-3m", "property": "electric field gradients and quadrupole couplings", "method": {"name": "r²SCAN+U (U = 1 eV on Np)", "program": "dft", "known_error": "In our tests on 74 crystals, none a known magnet or with a U, 83 quadrupole couplings lay typically 10% from the measured ones, but small ones can be far off, and in four salts with nearly degenerate d orbitals Fe's Mössbauer splittings were mostly 1.6 to 3 times too large."}, "notes": ["The gradients are for atoms at rest. Vzz is the tensor's principal value of largest size. A coupling is the size of eQVzz/h, for the isotope's tabulated quadrupole moment Q (Stone, IAEA, INDC(NDS)-0833, 2021). A site's number counts its element's sites in the structure's order.", "Spin–orbit coupling is left out, which can move the gradients at and beside Np. In our tests it moved some heavy elements' by next to nothing, and Bi's in Bi₂Se₃ by over half.", "The gradients are those of the magnetic state, whose order, uneven filling of the orbitals or slight distortion can give a site a gradient or an asymmetry that the structure's symmetry forbids. Where it makes a site's atoms differ, the largest is given. An NQR line leaves out the hyperfine field of that order, which would split it.", "The remaining notes are on the crystal's structure and ground state.", "The ground state's moments on neptunium are the spins alone, without the orbital moments that spin–orbit coupling brings. The real moments on neptunium, and their order, may be quite different, or they may vanish.", "With spin–orbit coupling a gap in r²SCAN+U is usually too narrow, so it needn't be nearer the real one than the gap without.", "r²SCAN+U can choose the wrong magnetic order, or give one to a crystal that really has none."], "caution": "The crystal's structure or ground state is in some doubt; see the notes after the results.", "values": {"sites": {"K": {"Vzz_1e21_V_per_m2": -0.25, "asymmetry": 0.0, "Vzz_axis": "along ⟨111⟩", "isotope": "39K", "quadrupole_coupling_size_MHz": 0.368, "highest_NQR_line_MHz": 0.184}, "Mg": {"Vzz_1e21_V_per_m2": 0.0}, "Np": {"Vzz_1e21_V_per_m2": null}, "O1": {"Vzz_1e21_V_per_m2": 3.9, "asymmetry": 0.0, "isotope": "17O", "quadrupole_coupling_size_MHz": 2.41, "highest_NQR_line_MHz": 0.724}, "O2": {"Vzz_1e21_V_per_m2": 4.3, "asymmetry": 0.0, "isotope": "17O", "quadrupole_coupling_size_MHz": 2.66, "highest_NQR_line_MHz": 0.798}}}, "structure": {"cell": {"a": 8.405}, "sites": [["K", "8c", 0.25, 0.25, 0.25], ["Mg", "2a", 0, 0, 0], ["Np", "6b", 0, 0.5, 0.5], ["O", "12d", 0.25, 0, 0.5], ["O", "12e", 0.2664, 0, 0]], "relaxed_in": "r²SCAN+U (U = 1 eV on Np)", "starting_structure": "a calculated one from the Alexandria database"}, "ground_state": {"method": "r²SCAN+U", "program": "dft", "energy_above_hull_meV_per_atom": 16, "magnetic_order": "antiferromagnetic"}, "notes_on_the_results": {"notes": ["In 10²¹ V/m², Vzz comes out as +26.6 (asymmetry 0.00) at Np. That isn't given as a value, since the f shell may be partly filled, and this calculation can't be relied on for which of its orbitals are filled.", "Among the atoms of K, Vzz lies along 4 different directions.", "The remaining notes are on the crystal's structure and ground state.", "The electrons with a U may settle in several states, and this is the lowest that a search found in this cell.", "The ground state's band edges weren't searched for again with spin–orbit coupling, so its gap with that may be too wide."]}, "run_times": {"this_property": ["r²SCAN+U single point with electric field gradients (40 atoms, 108 k-points, spin-polarised): 26 s on 16 vCPUs (Intel Xeon)."]}}